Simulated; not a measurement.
{"formula": "Mn2NiPt9", "space_group": "P4/mmm", "property": "electric field gradients and quadrupole couplings", "method": {"name": "r²SCAN", "program": "our DFT code", "known_error": "These runs use our DFT code's usual PAW data, as the ground state did."}, "notes": ["The gradients are for atoms at rest. Vzz is the tensor's principal value of largest size. A coupling is the size of eQVzz/h, for the isotope's tabulated quadrupole moment Q (Stone, IAEA, INDC(NDS)-0833, 2021). A site's number counts its element's sites in the structure's order.", "Spin–orbit coupling is left out, which can move the gradients at and beside Pt. In our tests it moved some heavy elements' by next to nothing, and Bi's in Bi₂Se₃ by over half.", "The gradients are those of the magnetic state, whose order, uneven filling of the orbitals or slight distortion can give a site a gradient or an asymmetry that the structure's symmetry forbids. Where it makes a site's atoms differ, the largest is given. An NQR line leaves out the hyperfine field of that order, which would split it.", "The remaining notes are on the crystal's structure and ground state.", "r²SCAN can give a metal moments that are too large, or that the real one lacks, and can choose the wrong order."], "caution": "Some of these results are doubtful; see the notes after them.", "structure": {"cell": {"a": 3.894, "c": 11.682}, "sites": [["Mn", "2g", 0, 0, 0.3313], ["Ni", "1a", 0, 0, 0], ["Pt", "1c", 0.5, 0.5, 0], ["Pt", "2e", 0, 0.5, 0.5], ["Pt", "2h", 0.5, 0.5, 0.332], ["Pt", "4i", 0, 0.5, 0.1642]], "relaxed_in": "r²SCAN", "starting_structure": "a calculated one from the Alexandria database"}, "values": {"sites": {"Mn": {"Vzz_1e21_V_per_m2": -0.11, "asymmetry": 0.0, "isotope": "55Mn", "quadrupole_coupling_size_MHz": 0.849, "highest_NQR_line_MHz": 0.255}, "Ni": {"Vzz_1e21_V_per_m2": 5.65, "asymmetry": 0.0, "isotope": "61Ni", "quadrupole_coupling_size_MHz": 22.1, "highest_NQR_line_MHz": 11.1}, "Pt1": {"Vzz_1e21_V_per_m2": -1.43, "asymmetry": 0.0, "Vzz_axis": "along c"}, "Pt2": {"Vzz_1e21_V_per_m2": -3.34, "asymmetry": 0.46, "Vzz_axis": "at right angles to c"}, "Pt3": {"Vzz_1e21_V_per_m2": -3.75, "asymmetry": 0.0, "Vzz_axis": "along c"}, "Pt4": {"Vzz_1e21_V_per_m2": -3.8, "asymmetry": 0.33, "Vzz_axis": "at right angles to c"}}}, "ground_state": {"method": "r²SCAN", "program": "our DFT code", "energy_above_hull_meV_per_atom": 10, "magnetic_order": "ferromagnetic"}, "notes_on_the_results": {"notes": ["At Pt1, a coarser mesh of k-points changes the gradient by 13%.", "By Löwdin's projections in our DFT code, Pt2's d orbitals hold 9.01 electrons, and dxy + dx²−y² − (dxz + dyz)/2 − dz² is +0.10, with z along the axis of Vzz; Pt3's d orbitals hold 9.01 electrons, and dxy + dx²−y² − (dxz + dyz)/2 − dz² is +0.10, with z along the axis of Vzz; Pt4's d orbitals hold 8.99 electrons, and dxy + dx²−y² − (dxz + dyz)/2 − dz² is +0.09, with z along the axis of Vzz. These counts move charge from anions to cations, so they compare only between sites with like neighbours, and to about 0.03 electron. A positive imbalance makes Vzz more positive, but uneven p orbitals, which aren't counted, often outweigh it.", "The gradient at Pt1, Pt2, Pt3 and Pt4 is what is left of large parts that cancel.", "The gradient at Ni is less sure than the known error says. In our repeats of gradients over 0.3 × 10²¹ V/m² that passed our other checks, our DFT code's and VASP's sizes differed by over a quarter at 17 of 48 sites of Ni, against 4% of the sites of most other elements.", "At Mn and Ni, a coarser mesh of k-points may change the gradient by up to a quarter, or by 0.04 × 10²¹ V/m² where it is small.", "We haven't compared a gradient at Pt1, Pt2, Pt3 and Pt4 with measurement, so the known error doesn't cover it."]}, "run_times": {"this_property": ["Our DFT code, r²SCAN single point with electric field gradients (12 atoms, 1,024 k-points, spin-polarised): 2.5 min on 16 vCPUs (Intel Xeon).", "Our DFT code, r²SCAN single point with electric field gradients on a coarser k-mesh as a check, with its SCF unconverged, 2 runs (12 atoms, 486 k-points, spin-polarised): 6.1 to 8.1 min each on 4 vCPUs (Intel Xeon).", "Our DFT code, r²SCAN single point with electric field gradients on a coarser k-mesh as a check (12 atoms, 486 k-points, spin-polarised): 4.4 min on 4 vCPUs (Intel Xeon).", "Our DFT code, r²SCAN search for the lowest filling of the orbitals with electric field gradients on a coarser k-mesh as a check (12 atoms, 486 k-points, spin-polarised): 15 min on 4 vCPUs (Intel Xeon).", "Our DFT code, r²SCAN single point (12 atoms, 800 k-points, spin-polarised): 73 s on 16 vCPUs (AMD EPYC).", "Together these used 3.2 vCPU-hours."]}}